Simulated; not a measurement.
{"formula": "PdPtTe3", "space_group": "R-3m", "property": "band gap", "method": {"name": "HSE06, without phonons or spin–orbit coupling, but for the values that name the coupling", "program": "dft", "known_error": "In our tests HSE06 closed several narrow gaps, of up to 0.3 eV, and an optical one of 0.75 eV. A zero can also be false where the real crystal has a lower symmetry."}, "notes": ["The calculation keeps the crystal's symmetry, so it could miss a gap that needs orbitals or charges to order, or atoms to pair."], "structure": {"cell": {"a": 4.028, "c": 50.838}, "sites": [["Pd", "6c", 0, 0, 0.1531], ["Pt", "6c", 0, 0, 0.0518], ["Te", "6c", 0, 0, 0.2543], ["Te", "6c", 0, 0, 0.3586], ["Te", "6c", 0, 0, 0.4627]], "relaxed_in": "r²SCAN+rVV10", "starting_structure": "a calculated one, made by putting other elements into a structure from the Materials Project or the Crystallography Open Database and relaxing it with the learned potential PET-OMat"}, "values": {"band_gap_eV": 0.0, "band_gap_with_spin_orbit_eV": 0.0}, "ground_state": {"method": "r²SCAN+rVV10", "program": "dft", "energy_above_hull_meV_per_atom": 13, "band_gap_eV": 0.0, "band_gap_with_spin_orbit_eV": 0.0, "magnetic_order": "none"}, "notes_on_the_results": {"notes": ["When HSE06 is made self-consistent with spin–orbit coupling, there is still no gap."]}, "run_times": {"this_property": ["HSE06 single point with band energies (10 atoms, 100 k-points, bands at 5 k-points): 3.1 min on 16 vCPUs (AMD EPYC).", "HSE06 single point (10 atoms, 100 k-points): 72 s on 16 vCPUs (AMD EPYC).", "r²SCAN+SOC single point with band energies (10 atoms, 128 k-points, with a search for the band edges over many further k-points): 28 s on 16 vCPUs (AMD EPYC).", "HSE06+SOC single point with band energies (10 atoms, 100 k-points, bands at 2 k-points): 4.6 min on 32 vCPUs (AMD EPYC).", "r²SCAN single point, 2 runs (10 atoms): 7 s (49 k-points) and 19 s (400 k-points) on 4 vCPUs (AMD EPYC).", "r²SCAN single point with band energies (10 atoms, 200 k-points, bands at 111 k-points): 11 s on 16 vCPUs (AMD EPYC).", "Together these used 3.8 vCPU-hours."]}}